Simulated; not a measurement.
{"formula": "NaLiHgSe2", "space_group": "C2/m", "property": "relaxed structure and formation energy", "method": {"name": "r²SCAN+rVV10", "program": "dft"}, "notes": ["A learned potential took the relaxation's first steps, and DFT finished it. No distortion of lower symmetry was looked for, except any that an order of spins or orbitals brings, so the crystal may be unstable against one.", "The values with spin–orbit coupling rest on a further run, with no atom moved. All the others leave it out.", "The hull is built from a list of measured and predicted phases of these elements, in the same method. Most of those were relaxed by a learned potential and then loosely by DFT, which in a few left the potential's cell as it was.", "A label such as Se1 counts that element's sites, in the structure's order.", "Our list of phases has no other structure of this formula, so none was compared.", "Without spin–orbit coupling, a narrow gap in r²SCAN+rVV10 of a compound of Sb, Te, Hg or Tl can be too wide as well as too narrow."], "values": {"formation_energy_eV_per_atom": -0.89, "energy_above_hull_meV_per_atom": 37, "cohesive_energy_eV_per_atom": 2.67, "band_gap_eV": 1.01, "gap_is_direct": true, "least_direct_gap_eV": 1.01, "density_g_per_cm3": 5.32, "volume_Å3_per_atom": 24.26, "magnetic_order": "none", "formation_energy_with_spin_orbit_eV_per_atom": -0.895, "band_gap_with_spin_orbit_eV": 0.98, "least_direct_gap_with_spin_orbit_eV": 0.98, "dimensions_of_bonding": 3, "is_polar": false, "nearest_neighbours_Å": {"Li–Se": 2.5, "Hg–Se": 2.54, "Na–Se": 2.85}, "neighbours": {"Na": "5 Se (1 at 2.85, 2 at 2.96 and 2 at 3.16 Å) [NaSe₅ square pyramid; 1 more Se at 3.69 Å]", "Li": "4 Se (2 at 2.50, 1 at 2.55 and 1 at 2.75 Å) [LiSe₄, with angles of 93, 102, 115 and 121°]", "Hg": "3 Se (1 at 2.54 and 2 at 2.63 Å) [HgSe₃ trigonal plane]", "Se1": "1 Li at 2.55 Å, 2 Hg at 2.63 Å and 3 Na (1 at 2.85 and 2 at 3.16 Å)", "Se2": "3 Li (2 at 2.50 and 1 at 2.75 Å), 1 Hg at 2.54 Å and 2 Na at 2.96 Å"}, "shortest_distances_of_other_pairs_Å": {"Na–Li": 3.28, "Li–Hg": 3.4, "Li–Li": 3.6, "Na–Hg": 3.7}, "lowest_mixture_of_other_formulas": [{"formula": "Na2Hg3Se4", "space_group": "Pbca", "share_of_atoms": 0.6, "formation_energy_eV_per_atom": -0.62, "structure_is_by_analogy": true}, {"formula": "Li2Se", "space_group": "Fm-3m", "share_of_atoms": 0.2, "formation_energy_eV_per_atom": -1.42, "structure_is_from": "the Materials Project"}, {"formula": "NaLiSe", "space_group": "Pnma", "share_of_atoms": 0.2, "formation_energy_eV_per_atom": -1.356, "structure_is_from": "the Materials Project"}], "energy_above_that_mixture_meV_per_atom": 37}, "structure": {"cell": {"a": 14.008, "b": 4.203, "c": 8.316, "beta": 97.72}, "sites": [["Na", "4i", 0.2107, 0, 0.1935], ["Li", "4i", 0.1584, 0, 0.5659], ["Hg", "4i", 0.4775, 0, 0.2377], ["Se", "4i", 0.1278, 0, 0.8611], ["Se", "4i", 0.3563, 0, 0.5977]], "relaxed_in": "r²SCAN+rVV10", "before_relaxation": {"source": "a calculated one from the Alexandria database", "space_group": "C2/m", "cell": {"a": 14.626, "b": 4.265, "c": 8.657, "beta": 102.4}, "sites": [["Na", "4i", 0.198, 0, 0.1857], ["Li", "4i", 0.162, 0, 0.5558], ["Hg", "4i", 0.4689, 0, 0.2514], ["Se", "4i", 0.1381, 0, 0.842], ["Se", "4i", 0.3569, 0, 0.607]]}}, "notes_on_the_results": {"notes": ["Through its 5 Se, Na shares edges with 4 Na, 3 Li and 1 Hg, and corners with 3 Li and 6 Hg. Through its 4 Se, Li shares edges with 3 Na and 2 Li, and corners with 3 Na, 2 Li (Li–Se–Li 115°) and 5 Hg. Through its 3 Se, Hg shares an edge with 1 Na, and corners with 6 Na, 5 Li and 2 Hg (Hg–Se–Hg 106°).", "The formation energy is relative to bcc Na, bcc Li, solid Hg and trigonal Se.", "No moments survive from a start with parallel spins.", "The band gap is direct, at Γ."], "on_the_method": {"known_error": "On compounds with a large volume per atom in our tests, it missed measured formation enthalpies by 0.06 eV per atom and volumes by 1.7% on average. Its competing phases and elements may have used any of our builds. Put on one zero, their energies agreed within 0.13 meV per atom in nine of ten, but about one magnetic run in fifty ended in another state."}}, "run_times": {"relaxation_and_ground_state": ["The learned potential PET-MAD, first guess at the structure, which DFT may not use (10 atoms): 9 s on 4 vCPUs (AMD EPYC).", "r²SCAN+rVV10 single point, 2 runs (10 atoms): 14 s (30 k-points) and 29 s (48 k-points, spin-polarised) on 4 vCPUs (Intel Xeon).", "r²SCAN+rVV10 single point (10 atoms, 200 k-points): 5 s on 16 vCPUs (AMD EPYC).", "r²SCAN+rVV10 relaxation (10 atoms, 80 k-points, 8 steps): 10 s on 16 vCPUs (AMD EPYC).", "r²SCAN+rVV10 single point with band energies (10 atoms, 48 k-points, bands at 85 k-points): 12 s on 16 vCPUs (Intel Xeon).", "r²SCAN+rVV10 single point with band energies (10 atoms, 48 k-points, bands at 5 k-points): 15 s on 4 vCPUs (Intel Xeon).", "r²SCAN+rVV10+SOC single point with band energies (10 atoms, 30 k-points, bands at 10 k-points): 14 s on 16 vCPUs (AMD EPYC).", "Together these used 15 vCPU-minutes."]}}